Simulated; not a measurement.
{"formula": "Ca3Fe2Si3O12", "space_group": "Ia-3d", "property": "relaxed structure and ground state", "method": {"name": "vdW-DF3-opt2", "program": "VASP 6.6.1", "in_general": "The crystal is relaxed with density functional theory in VASP, a plane-wave PAW code, using vdW-DF3-opt2, a nonlocal van der Waals functional, with spin. DFT starts from a learned potential's guess (PET-MAD or PET-OMat) where that lies near the starting structure, and from the starting structure too where the guess goes far. A few collinear magnetic orders are tried wherever a moment survives, and the relaxation keeps the starting symmetry unless such an order lowers it. All this is at 0 K, for perfectly ordered crystals, without zero-point energy, spin–orbit coupling or a Hubbard U. VASP gives the energies, forces and stresses, and our own optimiser moves the atoms and the cell, with the stress corrected for the finite cutoff.", "caveats": ["This functional's exchange is a GGA's, which makes a magnetic insulator's gap far too narrow, or closes it. In our test rev-vdW-DF2 gave NiCl₂ 1.0 eV, where HSE06 gave 4.2."]}, "notes": ["This functional's exchange is a GGA's, which makes a magnetic insulator's gap far too narrow, or closes it. In our test rev-vdW-DF2 gave NiCl₂ 1.0 eV, where HSE06 gave 4.2."], "structure": {"cell": {"a": 12.081}, "sites": [["Ca", "24c", 0.125, 0, 0.25], ["Fe", "16a", 0, 0, 0], ["Si", "24d", 0.375, 0, 0.25], ["O", "96h", 0.039, 0.0503, 0.6557]], "relaxed_in": "vdW-DF3-opt2", "starting_structure": "a measured one from the Crystallography Open Database", "before_relaxation": {"space_group": "Ia-3d", "cell": {"a": 12.064}, "sites": [["Ca", "24c", 0.125, 0, 0.25], ["Fe", "16a", 0, 0, 0], ["Si", "24d", 0.375, 0, 0.25], ["O", "96h", 0.0393, 0.0486, 0.6554]]}}, "values": {"volume_Å3_per_atom": 11.02, "density_g_per_cm3": 3.83, "formation_energy_eV_per_atom": -2.756, "band_gap_eV": 0.94, "least_direct_gap_eV": 0.94, "magnetic_order": "antiferromagnetic", "net_spin_moment_μB_per_formula_unit": 0.0, "largest_atomic_spin_moment_μB": 3.83}, "measured": ["Measured at an unlisted temperature: a = 12.064 Å (Pilati et al., Acta Crystallographica B, 1996; COD 2101484). The relaxed volume is 0.4% larger. In the measured cell, the relaxed fractional coordinates put every atom within 0.03 Å of its measured place."], "notes_on_the_results": {"notes": ["Relaxed Ca₃Fe₂Si₃O₁₂: space group Ia-3d, 80 atoms in the primitive cell, 11.02 Å³ per atom, 3.83 g/cm³", "Neighbours: Ca has 8 O (4 at 2.37 and 4 at 2.49 Å). Fe has 6 O at 2.03 Å [FeO₆ octahedron]. Si has 4 O at 1.66 Å [SiO₄ tetrahedron, angles 102 to 113°]. O has 1 Si at 1.66 Å, 1 Fe at 2.03 Å (Si–O–Fe 132°) and 2 Ca at 2.37 and 2.49 Å. The shortest Ca–Si distance is 3.02 Å, Ca–Fe 3.38 Å, Fe–Si 3.38 Å, Ca–Ca 3.70 Å and Si–Si 3.70 Å.", "Formation energy: −2.756 eV per atom, from fcc Ca (space group Fm-3m), ferromagnetic bcc Fe (space group Im-3m), Si (space group Fd-3m) and O₂ molecules.", "Magnetism: antiferromagnetic, with no net moment. Spins are opposed in half of the Fe–Fe pairs at 5.23 Å and in 2/3 at 6.04 Å. The moments within atomic spheres, whose radii are about 0.4 of each atom's shortest bond and so grow with it, are Fe ±3.83, O ±0.10 μB. A doubled cell would be over our limit of 80 atoms, so spins that are one cell apart were parallel in every start.", "This is the lowest state found from five collinear starts. On the structure relaxed from parallel spins, rougher runs with fewer k-points give the states these energies in meV per Fe, by the share of Fe–Fe pairs that are opposed: this order (half at 5.23 Å), −23; all at 5.23 Å, −22; parallel, 0; no moments, +919. With the full k-points, and relaxed only where that promised a gain, this state lies 23 meV per Fe below parallel spins. Relaxing this order promised next to no gain, so its structure is the one to which the parallel start relaxed. In the list, the state at +919 is a metal.", "Band gap (vdW-DF3-opt2): 0.94 eV, direct, at Γ. The valence bands are as high at N, to within 0.01 eV."]}, "run_times": {"this_calculation": ["The learned potential PET-OMat, first guess at the structure, which DFT may not use (80 atoms): 8 s on 4 vCPUs (Intel Xeon).", "VASP, vdW-DF3-opt2 single point, 12 runs (80 atoms): from 4.7 min (3×3×3 k-mesh, light settings) to 33 min (32 k-points, spin-polarised) on 32 vCPUs, summing to 3.0 h.", "The learned potential PET-OMat, finite-difference Hessian to precondition DFT's relaxation, 3 runs (80 atoms): 11 to 15 s each on 4 vCPUs (AMD EPYC), summing to 38 s.", "VASP, vdW-DF3-opt2 relaxation, 3 runs (80 atoms, 3×3×3 k-mesh): from 19 min (3 steps) to 43 min (spin-polarised, 3 steps) on 32 vCPUs, summing to 93 min.", "VASP, vdW-DF3-opt2 single point with band energies (80 atoms, 3×3×3 k-mesh, bands at 84 k-points, spin-polarised): 5.6 h on 32 vCPUs (Intel Xeon).", "Together these used 326 vCPU-hours."]}}